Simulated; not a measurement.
{"formula": "Ni2TiGe", "space_group": "Fm-3m", "property": "plasma frequency and Fermi velocity", "method": {"name": "r²SCAN", "program": "The DFT code and BoltzTraP2 26.3.1", "known_error": "In our tests on 28 metals, its plasma frequencies missed the measured ones by 13% in the median and were mostly too high, most of all in the magnets Fe and FeSn, at 1.7 and 2.6 times the measured."}, "notes": ["BoltzTraP2 interpolated the bands from 145 irreducible k-points. The sums over the Fermi surface are at 300 K, without spin–orbit coupling. The plasma frequency is Drude's, unscreened. All electrons are taken to have one mean free path λ, which isn't calculated. Correlations that make electrons heavier are left out."], "values": {"plasma_frequency_eV": 3.77, "rms_fermi_velocity_1e5_m_per_s": 3.59, "resistivity_times_mean_free_path_1e-16_ohm_m2": 12.6}, "structure": {"cell": {"a": 5.828}, "sites": [["Ni", "8c", 0.25, 0.25, 0.25], ["Ti", "4a", 0, 0, 0], ["Ge", "4b", 0.5, 0.5, 0.5]], "relaxed_in": "r²SCAN", "starting_structure": "a calculated one from the Alexandria database"}, "ground_state": {"method": "r²SCAN", "program": "dft", "energy_above_hull_meV_per_atom": 91, "magnetic_order": "none"}, "notes_on_the_results": {"notes": ["On their own k-mesh, these sums have 0.52 states per eV and atom at the Fermi level."]}, "run_times": {"this_property": ["r²SCAN single point with band energies, 3 runs (4 atoms, 1,024 k-points): from 8 s (bands at 56 k-points) to 14 s (bands at 320 k-points) on 4 vCPUs (Intel Xeon), summing to 32 s.", "BoltzTraP2, band interpolation and Boltzmann transport, 2 runs (4 atoms, 3 bands): 4 s (56 irreducible k-points) and 4 s (145 irreducible k-points) on 4 vCPUs (AMD EPYC).", "Together these used 2.7 vCPU-minutes."]}}